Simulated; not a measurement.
{"formula": "BaCu2SnS4", "space_group": "P3_121", "property": "point defect", "of": {"defect": "Cu vacancy"}, "method": {"name": "r²SCAN supercell at one k-point, searched from several starting structures in PBEsol, corrected for its size, and set against HSE06's band edges", "program": "VASP 6.6.1, with our DFT code for the band edges and the permittivity, and pydefect 0.10.1 for the correction"}, "notes": ["Charges from +1 to −1 were calculated, in a supercell of 72 atoms whose images lie 11.1 Å apart. There, at one mean-value k-point, away from Γ, VASP relaxed six defect structures with PBEsol, and then, with r²SCAN, the best at each charge that the defect held. A relaxation stops, often at its first step in the second functional, once it is predicted to gain under 4 meV more in the first or 8 meV in the second, and that gain is counted. One that runs out of steps may have up to 50 meV left. The size correction (after Kumagai and Oba) uses a static permittivity of 11.2 to 11.8 by axis.", "The remaining notes are on the crystal's structure and ground state.", "r²SCAN puts Cu's and Ag's filled d levels too high, so such a compound's gap is typically 0.6 to 1.1 eV too narrow, and can close."], "structure": {"cell": {"a": 6.389, "c": 15.718}, "sites": [["Ba", "3a", 0.4261, 0, "1/3"], ["Cu", "6c", 0.0635, 0.4321, 0.4214], ["Sn", "3b", 0.2945, 0, "5/6"], ["S", "6c", 0.0601, 0.5582, 0.0469], ["S", "6c", 0.1124, 0.7653, 0.502]], "relaxed_in": "r²SCAN", "starting_structure": "a calculated one from the Materials Project"}, "values": {"host_band_gap_eV": 1.6, "stable_charges": [0, -1], "transition_levels": [{"charges": "0/-1", "above_valence_band_eV": 0.07, "below_conduction_band_eV": 1.53, "kind": "shallow acceptor"}], "formation_energy_with_fermi_level_at_valence_band_top_eV": {"0": 0.99, "-1": 1.06}, "formation_energy_with_fermi_level_in_mid_gap_eV": 0.26, "growth_for_these_energies": {"favours_the_defect": "most", "chemical_potentials_from_elements_at_0_K_eV": {"Cu": -0.22}, "in_equilibrium_with": ["solid Ba₂SnS₄ from the Materials Project", "solid Cu₃SnS₄ from Alexandria"]}, "opposite_growth": {"chemical_potentials_from_elements_at_0_K_eV": {"Cu": 0.0}, "in_equilibrium_with": ["elemental Cu"], "adds_to_formation_energy_eV": 0.22}}, "ground_state": {"method": "r²SCAN", "program": "our DFT code", "energy_above_hull_meV_per_atom": 0, "magnetic_order": "none"}, "notes_on_the_results": {"notes": ["Aligned by the mean electrostatic potential, HSE06's valence-band top lies 0.64 eV below r²SCAN's, and its conduction-band bottom 0.19 eV above r²SCAN's, whose gap is 0.77 eV with the supercell's settings. These values leave out spin–orbit coupling, which narrows the ground state's gap by 0.02 eV. Unless it is said below, a deep level stays put while those edges move, so its depth changes by that edge's shift.", "The level (0/−1) is shallow: no deeper state of its hole was found by a search that began in PBEsol, and a hydrogen-like model with a calculated band mass of 0.7 free-electron masses binds it by roughly 0.07 eV.", "At a charge of −1, its 4 nearest S (at first 2.31 to 2.37 Å away) move about 0.05 Å outwards.", "With the Fermi level less than 0.54 eV below the conduction-band bottom its energy is below zero, so it would form until it had pushed the Fermi level back."], "on_the_method": {"known_error": "This sort of defect wasn't checked systematically, but donors' levels deeper than 0.1 eV were 0.4 eV from measured ones on average, and anion vacancies' 0.6 eV; formation energies were 0.5 eV off for Schottky and Frenkel pairs, nearly all in halides, and a like calculation of neutral oxygen vacancies was 0.8 eV off."}}, "run_times": {"this_property": ["Our DFT code, HSE06 single point with band energies (24 atoms, 36 k-points, bands at 1 k-point): 5.0 min on 16 vCPUs (AMD EPYC).", "Our DFT code, r²SCAN single point with band energies (24 atoms, 50 k-points, bands at 4 k-points): 34 s on 4 vCPUs (AMD EPYC).", "Our DFT code, r²SCAN DFPT Γ-point phonons, permittivity and Born charges with their ground state (24 atoms, 72 k-points, further k-points of its own for the field's response): 6.9 min on 16 vCPUs (Intel Xeon 6975P-C).", "pydefect, finite-size charge corrections, 5 runs: 3 s each on 4 vCPUs (AMD EPYC), summing to 15 s.", "Its runs, timed or not, include those on the perfect crystal, and any on an element, but not those behind its hull of competing phases."]}}